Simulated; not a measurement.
{"step": "Ru(PhEt)(chd)* → Ru(cyclo[C(CHCH3)CHCHCHCHCH])(chd)* + H*", "covered_by": "NH*, 6 in the cell, or 3.8 a nm²", "abbreviations": {"PhEt": "ethylbenzene, C8H10", "chd": "1,3-cyclohexadiene, C6H8"}, "face": "Ru(0001)", "about": "Part of a network of reactions for the thermal atomic layer deposition of Ru on itself. The slab was cut from the crystal at rev-vdW-DF2's lattice (a = 2.711, c = 4.276 Å), and is 6.4 Å thick, with its lowest 50% of atoms held. In rev-vdW-DF2's tests of this slab with Cl, CO and an adatom, a finer k-mesh than the energies' moved an energy of adsorption by up to 0.01 eV (0.5%), a wider cell (where the site was the same) by 0.01 eV (0.6%), and more held layers by 0.07 eV (3.3%), where the percentages are of those energies' mean size.", "method": "Plane-wave PAW DFT in our DFT code. rev-vdW-DF2 made the structures and vibrations, from starts that learned potentials proposed, and r²SCAN+rVV10, optB88-vdW and RPBE are single points on those structures. optB88-vdW is close kin to rev-vdW-DF2, so their agreement shows little. RPBE has no dispersion, so it binds large fragments too weakly, to the slab and to each other. A star marks what is adsorbed. Energies are electronic, with no zero-point energy unless they say so. PET-MAD ran with D3 dispersion. The slab is Ru100, with its lowest 50 atoms held, in a cell of 1.59 nm² by 27.5 Å, with a dipole correction. Its k-mesh is 2×2 shifted for structures and 3×3 shifted for energies, which are extrapolated from a Gaussian smearing of 0.2 eV. Each energy had a search for lower electronic states. rev-vdW-DF2's also tested for a magnet, and the other methods have spin only where it found one. In a bond or a structure the slab's atoms are marked (s) and the layer's (l), and z is from the slab's highest atom under the layer alone. Atoms count as bonded within 1.22 times the sum of their covalent radii plus 0.1 Å, and hollows of different stacking aren't told apart. Wavenumbers are with the slab held still, so by the reduced mass the stretch of a bond to one of its atoms is too low, by up to about half where that atom is much the lighter. The layer is held still too, so the stretch of a heavy atom's bond to one of its light atoms can be several times too low. The layer's copies are spectators, and whatever the equation names is added to them. Every structure has that same count, which stay whole on the slab but are arranged anew, and its energy is taken against the layer alone, as its own search arranged it, which needn't be the lowest way. What is added can squeeze the spectators into the rest of a small cell, which can cost more than on a wide face at this coverage. Only a metal atom that is added, bare or in a complex, may bond to spectators, and not if one of its ligands is their like. Any other bond to one counts as another species, and so as another step. Whether such a layer would form, or last at a process's temperature, isn't tested here. Each reactant and product is at its lowest found, in a cell of its own with the whole layer. But Ru(PhEt)(chd)* was sought by landing the free molecule, so a lower form may lie behind a barrier. A path may pass through such a form, and the values still count from the given one.", "the_layer_alone_in_rev-vdW-DF2": {"copies_by_their_bonds": {"N to 3 Ru": 6}}, "search": "The learned potential PET-MAD began 18 scans and 40 guesses with the bonds half made, tried tops in 64 further arrangements of the spectators, and refined the lowest. DFT tried 3 of its lowest paths, and a lower one may exist. Moves between sites, of the spectators too, are taken to be faster than the step.", "known_errors": ["Against 15 barriers of small molecules on Ru, Rh, Ir and NiAl, derived from measurements (three are those of functionals that match molecular beams, one of them RPBE), the mean absolute error was 0.41 eV (46% of the mean size) in rev-vdW-DF2, 0.50 (55%) in r²SCAN+rVV10, 0.35 (39%) in optB88-vdW and 0.16 (18%) in RPBE. On average rev-vdW-DF2 put the 7 from the gas 0.56 eV (77%) too low, the 5 splittings on the surface 0.29 eV (31%) too low and the 3 recombinations 0.28 eV (22%) too high. In rev-vdW-DF2, 29 differences between them of over 0.2 eV (0.87 on average) were 58% off, and 86% had the right sign. So rev-vdW-DF2 missed our pass mark (0.2 eV and 25%, with differences under 50% off and 85% right in sign). RPBE met it. Trends between faces are barely tested. No measured case had a halogen, a precursor or a large ligand, or was on Mo or a silicide.", "In all 26 whole reactions that were checked against tabulated enthalpies (of metal halides, carbonyls and RuO₄), all four methods put the way from the gaseous precursor to the film too far uphill, by a mean 1.6 to 1.9 eV a molecule (47% to 57% of the mean size). Their spread doesn't show this error, and how it's shared among the steps is unknown.", "That check is of clean faces. Among spectators only two values were checked, water's binding among O on Ru and CO's barrier to burning among O on Rh (with 0.44 of a layer, against the measured 0.5), and the mean absolute error was 0.18 eV (20% of the mean size) in rev-vdW-DF2, 0.33 (37%) in r²SCAN+rVV10, 0.18 (21%) in optB88-vdW and 0.27 (30%) in RPBE. These are too few for a pass.", "A lower arrangement may exist. A fragment that is no step's reactant has seldom had such a start.", "Of 161 random states and tops on covered faces, a search twice as long from another seed found one lower by over 0.1 eV for 29 (18%), by 1.12 eV at most, and only a higher one for 25. It found one for 1 of the 2 that had none.", "In 14 random cases with no spin in the narrower cells, VASP's r²SCAN+rVV10 gave the saddles' heights over their two ends within 0.008 eV of this program's on average (1.0% of their mean size), and 0.04 eV at worst."], "outcome": "The top is a saddle that was converged on DFT's forces, with a negative curvature along its mode. DFT relaxations from its two sides gave the structures before and after it. Those could stop at 0.05 eV/Å, so either may be a shelf and no true minimum.", "top_above_the_reactants_eV": {"covered": {"rev-vdW-DF2": 0.41, "r²SCAN+rVV10": 0.43, "optB88-vdW": 0.5, "RPBE": 0.62, "range": "0.21 eV, 43% of their mean size (0.09 eV without RPBE)"}, "clean": {"rev-vdW-DF2": 0.29, "r²SCAN+rVV10": 0.29, "optB88-vdW": 0.37, "RPBE": 0.45}}, "top_above_the_free_molecule_eV": {"covered": {"rev-vdW-DF2": -0.9, "r²SCAN+rVV10": -1.3, "optB88-vdW": -0.74, "RPBE": 1.74, "range": "3.04 eV, 260% of their mean size (0.56 eV without RPBE)", "signs": "differ, but only by RPBE's"}, "clean": {"rev-vdW-DF2": -1.66, "r²SCAN+rVV10": -2.1, "optB88-vdW": -1.48, "RPBE": 0.84}}, "rise_of_the_top_from_the_clean_face_eV": {"rev-vdW-DF2": 0.76, "r²SCAN+rVV10": 0.8, "optB88-vdW": 0.73, "RPBE": 0.9, "range": "0.17 eV, 21% of their mean size (0.07 eV without RPBE)", "signs": "agree"}, "rates": {"about": "By transition-state theory, at kT/h over the highest in free energy of the top and the two sides, with no tunnelling, diffusion or count of equivalent paths. Where two fragments meet, a constant is per site, and is to be multiplied by both coverages. The adsorbate's atoms vibrate harmonically on a rigid slab, with imaginary modes and those under 50 cm⁻¹ raised to that, which understates the entropy of what is loosely bound. They leave out the layer's own vibrations and the entropy of its arrangements. The products apart have no energy here, so no rise to them is counted.", "°C": [200, 300, 400], "forward": {"rev-vdW-DF2_zero_point_change_to_the_top_eV": -0.14, "rev-vdW-DF2_prefactor_over_the_top_at_300_°C_per_s": "4.2e+12", "log10_rate_constant_per_s": {"rev-vdW-DF2": [9.6, 10.2, 10.6], "r²SCAN+rVV10": [9.4, 10.0, 10.5], "optB88-vdW": [8.7, 9.4, 9.9], "RPBE": [7.4, 8.4, 9.0], "range": [2.2, 1.8, 1.6], "range_without_RPBE": [0.9, 0.8, 0.7]}}, "from_the_gas": {"about": "Of an ideal gas that is trapped at every collision, and then either leaves or takes this step, on 15 sites a nm². It assumes a free way to where the path begins, which may be a ready hole in the layer, so the real chance may be orders of magnitude lower.", "collisions_per_site_and_s_at_10_Pa": [4800.0, 4300.0, 4000.0], "log10_chance_per_collision_if_the_way_in_is_free": {"rev-vdW-DF2": [0.0, 0.0, 0.0], "r²SCAN+rVV10": [0.0, 0.0, 0.0], "optB88-vdW": [0.0, 0.0, 0.0], "RPBE": [-22.4, -19.4, -17.2], "range": [22.4, 19.4, 17.2], "range_without_RPBE": [0.0, 0.0, 0.0]}}}, "in_rev-vdW-DF2": {"apart": {"Ru(PhEt)(chd)*": "C to 1 Ru (×5)"}, "along_the_path": {"before": {"eV_against_the_top_on_the_structures_mesh": -0.41, "parting_C6–H8_Å": 1.13, "bonded": "C to 1 Ru (×5)"}, "top": {"eV_against_the_top_on_the_structures_mesh": 0.0, "parting_C6–H8_Å": 1.47, "bonded": "C to 1 Ru (×4); H to 1 Ru"}, "after": {"eV_against_the_top_on_the_structures_mesh": -0.52, "parting_C6–H8_Å": 2.28, "bonded": "C to 1 Ru (×4); H to 3 Ru"}}, "at_the_top": {"bonds_to_the_slab_Å": {"C6–Ru(s)": [2.39], "H8–Ru(s)": [1.71], "C10–Ru(s)": [2.26], "C14–Ru(s)": [2.26], "C18–Ru(s)": [2.25]}, "own_bonds_Å": {"C2–C6": 1.52, "Ru1–C9": 2.29, "C6–C9": 1.47, "Ru1–C10": 2.32, "C9–C10": 1.46, "Ru1–C12": 2.26, "C10–C12": 1.45, "Ru1–C14": 2.27, "C12–C14": 1.46, "Ru1–C16": 2.26, "C14–C16": 1.46, "Ru1–C18": 2.3, "C9–C18": 1.46, "C16–C18": 1.45, "Ru1–C20": 2.13, "Ru1–C22": 2.13, "C20–C22": 1.43, "Ru1–C24": 2.14, "C22–C24": 1.44, "C24–C26": 1.52, "C26–C29": 1.54, "Ru1–C32": 2.15, "C20–C32": 1.44, "C29–C32": 1.52}, "bader_charge_e": -0.29, "bader_charges_e": {"Ru1": 0.61, "C2": 0.03, "C6": -0.07, "C9": -0.07, "C10": -0.17, "C12": -0.15, "C14": -0.17, "C16": -0.15, "C18": -0.17, "C20": -0.11, "C22": -0.11, "C24": -0.1, "C26": 0.06, "C29": 0.06, "C32": -0.1}, "work_function_eV": {"the_layer_alone": 4.18, "with_it": 3.63}, "wavenumbers_cm-1": "883i 35 44 53 78 82 94 100 125 150 168 183 204 232 239 267 274 294 376 389 403 413 438 442 462 496 513 531 558 566 572 613 712 738 775 784 786 811 828 839 849 859 862 881 897 912 934 942 951 981 995 1007 1012 1038 1048 1075 1083 1093 1111 1122 1161 1166 1221 1228 1237 1287 1295 1301 1308 1336 1347 1357 1370 1380 1398 1409 1414 1421 1433 1436 1450 1731 2890 2904 2920 2942 2960 2962 2989 2994 3003 3013 3018 3028 3055 3059 3070 3096 3115", "to_the_nearest_spectators_Å": ["H11–N(l) 2.52", "H7–N(l) 2.66", "H15–N(l) 2.66"], "structure_Å": "Ru1 0.00 0.00 3.90; C2 3.72 0.88 3.16; H3 4.60 1.54 3.19; H4 3.37 0.70 4.19; H5 4.06 -0.07 2.72; C6 2.61 1.52 2.34; H7 2.36 2.53 2.72; H8 3.48 2.11 1.31; C9 1.36 0.76 2.21; C10 1.33 -0.70 2.14; H11 2.22 -1.26 2.42; C12 0.06 -1.41 2.14; H13 0.07 -2.49 2.31; C14 -1.21 -0.71 2.12; H15 -2.13 -1.23 2.38; C16 -1.17 0.75 2.12; H17 -2.10 1.30 2.29; C18 0.09 1.48 2.13; H19 0.08 2.53 2.41; C20 0.96 -0.31 5.78; H21 2.04 -0.41 5.86; C22 0.32 0.97 5.77; H23 0.90 1.90 5.84; C24 -1.09 0.92 5.50; H25 -1.58 1.88 5.29; C26 -1.96 -0.11 6.19; H27 -2.94 -0.16 5.68; H28 -2.17 0.22 7.23; C29 -1.28 -1.49 6.18; H30 -1.17 -1.89 7.21; H31 -1.90 -2.23 5.64; C32 0.08 -1.41 5.52; H33 0.56 -2.38 5.32; Ru(s) 2.68 1.47 -0.05; Ru(s) 1.28 -0.86 -0.11; Ru(s) -1.41 -0.83 -0.13; Ru(s) -0.08 1.55 -0.11; N(l) 4.03 -2.43 1.11; N(l) 2.55 4.69 1.18; N(l) -4.12 -2.50 1.15"}}, "notes": ["In RPBE the reactant lies above the free molecule at this structure, so barriers and rates from that state mean little there."], "doubts": ["The barrier to getting through the layer from the gas has no estimate here, and may be what limits this step."], "run_times": ["a search for a fragment's layers with the learned potential PET-MAD (162 atoms): 2,599 s on 16 vCPUs (AMD EPYC).", "anneals by molecular dynamics, and relaxations with a learned potential, and not DFT (112 atoms): 93 s on one shared H100.", "relaxations with a learned potential, and not DFT (112 atoms): 1 s on one shared H100.", "rev-vdW-DF2 relaxation of a slab in our DFT code, 4 runs (112 atoms): 84 to 139 s each on 16 vCPUs (AMD EPYC).", "rev-vdW-DF2 single point on a slab in our DFT code, with a search for lower electronic states, 4 runs (112 to 145 atoms): 53 to 2,102 s each on 16 vCPUs (AMD EPYC, Intel Xeon).", "a search for a fragment's poses with the learned potential PET-MAD (133 atoms): 677 s on 16 vCPUs (AMD EPYC).", "a search for a step's saddles with the learned potential PET-MAD, 2 runs (133 to 145 atoms): 2,192 to 2,270 s each on 16 vCPUs (AMD EPYC).", "a search for a fragment's poses among spectators with the learned potential PET-MAD (145 atoms): 406 s on 16 vCPUs (Intel Xeon).", "rev-vdW-DF2 search for a saddle and its ends in our DFT code, with the learned potential PET-MAD choosing the steps (145 atoms): 2,078 s on 16 vCPUs (AMD EPYC).", "r²SCAN+rVV10 single point on a slab in our DFT code, with a search for lower electronic states, 2 runs (112 to 145 atoms): 317 to 402 s each on 16 vCPUs (AMD EPYC).", "optB88-vdW single point on a slab in our DFT code, with a search for lower electronic states, 2 runs (112 to 145 atoms): 142 to 146 s each on 16 vCPUs (AMD EPYC).", "RPBE single point on a slab in our DFT code, with a search for lower electronic states, 2 runs (112 to 145 atoms): 80 to 250 s each on 16 vCPUs (AMD EPYC, Intel Xeon).", "rev-vdW-DF2 force constants of an adsorbate by finite differences in our DFT code, 6 runs (145 atoms): 1,297 to 2,506 s each on 16 vCPUs (AMD EPYC, Intel Xeon)."]}